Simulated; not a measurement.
{"material": "amorphous Ga₀.₉Zn₀.₁O₁.₄₅ on Si", "family": "amorphous insulators on silicon, germanium and other cubic channels", "design": {"channel": "Si", "host": "Ga", "guest": "Zn", "share": 0.1, "nitrogen": 0}, "what": "one cell of amorphous Ga₀.₉Zn₀.₁O₁.₄₅", "formula": "Ga46Zn5O74", "method": "Quenched from the melt with the learned potential PET-MAD, which also gave the vibrations, and relaxed with its cell in r²SCAN (our DFT code). The gap with vibrations is from one snapshot, so its difference from the gap at rest is noisy. A gap is at Γ. It passes over one filled level for every 20 anions, and up to as many empty ones that are spread over fewer than ten atoms. The optical permittivity is from r²SCAN in VASP.", "check_against_measurements": {"summary": "This method failed its check, against internal photoemission from one group on 12 channels and photoemission from seven groups on silicon. Between channels, a change in the insulator's conduction edge over the channel's valence edge was 0.68 eV off (root mean square), where 0.5 was allowed and predicting no change gives 0.70. A change of insulator was 0.69 eV off for electrons, against 0.64, and 0.87 for holes, against 0.92. Without silica, both were about twice as far off as predicting no change. Against internal photoemission, the conduction edges of insulators other than silica lay 0.5 eV too low on silicon, on average, and 0.5 eV too high on germanium. Barriers for holes were 0.7 eV too high on average, and Al₂O₃'s and HfO₂'s on silicon 0.9 to 2.3 eV too high. Nine of the alloy channels weren't compared, SiGe among them. The channel's gap, which the barrier for electrons subtracts, is unchecked, as are the density, the permittivity and the bonds.", "properties": {}}, "caveats": ["By our own rule, a cell is partly crystallised if its cations' strongest Bragg peak is over half a perfect crystal's. Glassy ones have 0.15 to 0.4 of it, and some lie between.", "The hybrid's gaps of these glasses can miss those of real films by about 2 eV either way. Silica's is 9.9 eV against a measured 8.9 (Afanas'ev and Stesmans, 2000)."], "quench_ps": 14.7, "partly_crystallised": false, "density_g_cm3": 5.148, "optical_permittivity_zz": 3.529, "gap_ev": {"r2scan": 2.471, "hse06": 3.613, "dielectric_dependent_pbe0": 4.681, "dielectric_dependent_pbe0_with_vibrations": 4.489}, "cations": {"Ga": {"anions_around": 4.543, "median_bond_angstrom": 1.886}, "Zn": {"anions_around": 4.2, "median_bond_angstrom": 2.004}}, "largest_force_left_ev_angstrom": 0.022, "structure_from_learned_potential": {"lattice_angstrom": [[11.527, 0.0, 0.0], [0.0, 11.527, 0.0], [0.0, 0.0, 11.527]], "sites_fractional": [["O", 0.9707, 0.2536, 0.2054], ["O", 0.5493, 0.7275, 0.5841], ["O", 0.1185, 0.7218, 0.3474], ["O", 0.3282, 0.4722, 0.966], ["Ga", 0.9578, 0.3645, 0.6943], ["O", 0.4244, 0.0221, 0.1464], ["Ga", 0.0964, 0.3202, 0.4709], ["O", 0.9451, 0.9993, 0.8148], ["Ga", 0.1234, 0.3267, 0.1944], ["O", 0.603, 0.1051, 0.3475], ["O", 0.8122, 0.2965, 0.6942], ["O", 0.5872, 0.0688, 0.9989], ["Ga", 0.1965, 0.2122, 0.733], ["O", 0.1273, 0.1862, 0.8727], ["Ga", 0.9456, 0.1233, 0.4696], ["O", 0.2579, 0.7176, 0.5869], ["Ga", 0.9243, 0.5694, 0.8276], ["Ga", 0.1002, 0.6611, 0.048], ["Ga", 0.1566, 0.1104, 0.0085], ["Ga", 0.9555, 0.336, 0.9905], ["Ga", 0.6219, 0.7369, 0.4316], ["Zn", 0.888, 0.8393, 0.8343], ["Ga", 0.6355, 0.4489, 0.3547], ["Ga", 0.324, 0.4907, 0.1244], ["O", 0.9265, 0.8591, 0.4009], ["Ga", 0.7695, 0.2951, 0.5276], ["Ga", 0.6907, 0.3446, 0.0794], ["O", 0.4999, 0.2328, 0.1981], ["Ga", 0.3837, 0.6883, 0.2846], ["O", 0.9652, 0.5987, 0.9933], ["O", 0.6854, 0.888, 0.4572], ["Ga", 0.2546, 0.8587, 0.8975], ["O", 0.0701, 0.7921, 0.1308], ["O", 0.8519, 0.8475, 0.1936], ["Zn", 0.6513, 0.5087, 0.8659], ["O", 0.2933, 0.3351, 0.7691], ["Ga", 0.8241, 0.233, 0.2647], ["Ga", 0.3684, 0.463, 0.4483], ["O", 0.4072, 0.8893, 0.9252], ["O", 0.6166, 0.6043, 0.3464], ["O", 0.842, 0.4145, 0.078], ["O", 0.7742, 0.6856, 0.5288], ["Ga", 0.4887, 0.8807, 0.192], ["Ga", 0.8502, 0.0378, 0.6854], ["O", 0.4057, 0.6896, 0.7956], ["O", 0.7723, 0.1203, 0.5413], ["O", 0.473, 0.0859, 0.8134], ["O", 0.9423, 0.5147, 0.6427], ["O", 0.1284, 0.9778, 0.2736], ["O", 0.9298, 0.2874, 0.4862], ["O", 0.7667, 0.5778, 0.7751], ["Ga", 0.5894, 0.6053, 0.112], ["Ga", 0.4051, 0.6779, 0.6331], ["O", 0.2404, 0.3882, 0.5149], ["O", 0.5066, 0.1732, 0.5392], ["O", 0.7921, 0.9138, 0.9626], ["O", 0.494, 0.7938, 0.3349], ["O", 0.006, 0.0552, 0.0641], ["O", 0.2894, 0.354, 0.1939], ["Ga", 0.1947, 0.8858, 0.1596], ["O", 0.5514, 0.6033, 0.9496], ["Ga", 0.8677, 0.5686, 0.1201], ["Ga", 0.1643, 0.7921, 0.4787], ["Ga", 0.425, 0.051, 0.9774], ["O", 0.2185, 0.7077, 0.9492], ["Ga", 0.7874, 0.5507, 0.611], ["Zn", 0.2471, 0.3248, 0.9373], ["O", 0.2175, 0.9401, 0.4927], ["Ga", 0.4364, 0.0921, 0.659], ["O", 0.4899, 0.3792, 0.3931], ["O", 0.8668, 0.2085, 0.9397], ["O", 0.726, 0.0957, 0.7812], ["O", 0.649, 0.9452, 0.1969], ["O", 0.96, 0.4133, 0.848], ["O", 0.9866, 0.0386, 0.5958], ["O", 0.9868, 0.712, 0.7992], ["Zn", 0.7835, 0.9348, 0.3215], ["O", 0.0401, 0.7704, 0.5821], ["Ga", 0.1253, 0.7159, 0.7086], ["Ga", 0.4856, 0.2141, 0.3759], ["Ga", 0.2643, 0.4482, 0.6634], ["Ga", 0.345, 0.1935, 0.1763], ["O", 0.1918, 0.5651, 0.7528], ["O", 0.1036, 0.3591, 0.0376], ["O", 0.2995, 0.579, 0.3633], ["Ga", 0.5951, 0.1008, 0.1697], ["Ga", 0.5133, 0.7611, 0.9115], ["O", 0.1724, 0.1673, 0.1668], ["Ga", 0.1218, 0.5686, 0.301], ["O", 0.8027, 0.8769, 0.6649], ["O", 0.2111, 0.9589, 0.0151], ["Ga", 0.9722, 0.7733, 0.2679], ["O", 0.0963, 0.4136, 0.3332], ["O", 0.8841, 0.0861, 0.3212], ["O", 0.3995, 0.5195, 0.6011], ["Ga", 0.218, 0.058, 0.3877], ["Ga", 0.024, 0.0949, 0.2196], ["O", 0.9574, 0.6078, 0.2464], ["Ga", 0.8862, 0.7994, 0.5395], ["O", 0.3372, 0.1502, 0.3419], ["O", 0.4367, 0.5929, 0.1669], ["Ga", 0.614, 0.0081, 0.8534], ["O", 0.2728, 0.0976, 0.657], ["O", 0.7277, 0.2013, 0.141], ["Zn", 0.1421, 0.9808, 0.6452], ["O", 0.7003, 0.4415, 0.5351], ["Ga", 0.7297, 0.835, 0.0935], ["O", 0.5508, 0.975, 0.6199], ["O", 0.7316, 0.3155, 0.3625], ["O", 0.7418, 0.662, 0.095], ["Ga", 0.7515, 0.2463, 0.8334], ["O", 0.1827, 0.5683, 0.1509], ["O", 0.1004, 0.1657, 0.4148], ["Ga", 0.6387, 0.8444, 0.6526], ["Ga", 0.6259, 0.0468, 0.4939], ["O", 0.178, 0.863, 0.7617], ["O", 0.089, 0.2941, 0.6431], ["O", 0.3234, 0.1767, 0.006], ["Ga", 0.891, 0.0469, 0.9571], ["O", 0.615, 0.8482, 0.8158], ["O", 0.6303, 0.4554, 0.1741], ["O", 0.5621, 0.7858, 0.0738], ["O", 0.3279, 0.8111, 0.1956], ["O", 0.6609, 0.3483, 0.9177], ["Ga", 0.3021, 0.5936, 0.8718]]}, "structure_after_r2scan": {"lattice_angstrom": [[11.352, 0.042, -0.027], [0.042, 11.541, 0.089], [-0.027, 0.089, 11.617]], "sites_fractional": [["O", 0.9713, 0.2553, 0.207], ["O", 0.5487, 0.7283, 0.5851], ["O", 0.1181, 0.7205, 0.3477], ["O", 0.3306, 0.4727, 0.9677], ["Ga", 0.9581, 0.3657, 0.697], ["O", 0.4212, 0.0238, 0.1434], ["Ga", 0.0964, 0.3193, 0.4714], ["O", 0.9445, 0.9989, 0.8158], ["Ga", 0.1248, 0.3271, 0.1945], ["O", 0.6045, 0.1043, 0.3469], ["O", 0.8103, 0.2975, 0.6943], ["O", 0.5899, 0.0722, 0.0017], ["Ga", 0.1966, 0.2115, 0.7357], ["O", 0.1229, 0.1866, 0.8722], ["Ga", 0.9477, 0.1225, 0.4696], ["O", 0.2559, 0.7155, 0.5867], ["Ga", 0.9228, 0.5705, 0.8299], ["Ga", 0.1005, 0.6611, 0.0489], ["Ga", 0.1566, 0.1132, 0.0083], ["Ga", 0.9546, 0.3353, 0.9884], ["Ga", 0.6228, 0.7372, 0.4339], ["Zn", 0.8861, 0.8411, 0.8306], ["Ga", 0.6349, 0.4505, 0.3552], ["Ga", 0.3261, 0.4897, 0.1251], ["O", 0.9264, 0.8571, 0.3977], ["Ga", 0.7685, 0.2952, 0.5287], ["Ga", 0.6871, 0.3435, 0.0802], ["O", 0.5029, 0.234, 0.1951], ["Ga", 0.3855, 0.6879, 0.2854], ["O", 0.9642, 0.5996, 0.9928], ["O", 0.6883, 0.8886, 0.4551], ["Ga", 0.2514, 0.8594, 0.8979], ["O", 0.0699, 0.791, 0.13], ["O", 0.8552, 0.8553, 0.1896], ["Zn", 0.6475, 0.5067, 0.8658], ["O", 0.294, 0.3343, 0.7707], ["Ga", 0.824, 0.2351, 0.2686], ["Ga", 0.3687, 0.4635, 0.4521], ["O", 0.4061, 0.8886, 0.9264], ["O", 0.6138, 0.6056, 0.3481], ["O", 0.8401, 0.415, 0.0734], ["O", 0.7732, 0.6856, 0.527], ["Ga", 0.4861, 0.8817, 0.192], ["Ga", 0.8503, 0.0392, 0.6843], ["O", 0.4078, 0.6877, 0.7955], ["O", 0.7727, 0.1201, 0.5426], ["O", 0.4802, 0.0798, 0.8142], ["O", 0.9443, 0.514, 0.6397], ["O", 0.1291, 0.9773, 0.273], ["O", 0.9288, 0.2858, 0.4823], ["O", 0.7644, 0.5744, 0.773], ["Ga", 0.5909, 0.6066, 0.1136], ["Ga", 0.4048, 0.6767, 0.6345], ["O", 0.2388, 0.3904, 0.5187], ["O", 0.5093, 0.1741, 0.5391], ["O", 0.7834, 0.9202, 0.9598], ["O", 0.4936, 0.7954, 0.3361], ["O", 0.0035, 0.0578, 0.0649], ["O", 0.292, 0.3517, 0.1923], ["Ga", 0.1931, 0.8874, 0.1577], ["O", 0.5541, 0.6047, 0.9531], ["Ga", 0.8681, 0.566, 0.1198], ["Ga", 0.1613, 0.7918, 0.4777], ["Ga", 0.4268, 0.0519, 0.9733], ["O", 0.2183, 0.7073, 0.9489], ["Ga", 0.7872, 0.5502, 0.6097], ["Zn", 0.2487, 0.327, 0.9372], ["O", 0.2202, 0.9379, 0.4911], ["Ga", 0.4417, 0.0917, 0.6612], ["O", 0.4883, 0.3791, 0.3919], ["O", 0.8649, 0.2097, 0.9371], ["O", 0.7252, 0.0964, 0.7801], ["O", 0.6472, 0.9453, 0.1977], ["O", 0.9619, 0.415, 0.8477], ["O", 0.9879, 0.0355, 0.5953], ["O", 0.984, 0.7124, 0.7976], ["Zn", 0.7836, 0.937, 0.3189], ["O", 0.0369, 0.7725, 0.5817], ["Ga", 0.1238, 0.7162, 0.7071], ["Ga", 0.4876, 0.2154, 0.3752], ["Ga", 0.2641, 0.4487, 0.6656], ["Ga", 0.347, 0.1903, 0.1739], ["O", 0.1908, 0.5646, 0.7541], ["O", 0.1038, 0.3575, 0.0376], ["O", 0.3002, 0.5786, 0.3639], ["Ga", 0.5973, 0.1015, 0.1699], ["Ga", 0.5127, 0.7606, 0.913], ["O", 0.1737, 0.1664, 0.1652], ["Ga", 0.1233, 0.5678, 0.3022], ["O", 0.8005, 0.8783, 0.6649], ["O", 0.2068, 0.9593, 0.0126], ["Ga", 0.9712, 0.772, 0.2664], ["O", 0.0984, 0.4122, 0.3331], ["O", 0.8848, 0.0867, 0.3225], ["O", 0.4015, 0.5186, 0.603], ["Ga", 0.2206, 0.0559, 0.3857], ["Ga", 0.0232, 0.0956, 0.2184], ["O", 0.957, 0.6067, 0.2456], ["Ga", 0.8814, 0.8032, 0.5372], ["O", 0.3407, 0.1481, 0.3397], ["O", 0.4368, 0.594, 0.1677], ["Ga", 0.6269, 0.0019, 0.865], ["O", 0.2755, 0.0973, 0.6621], ["O", 0.7313, 0.2014, 0.1431], ["Zn", 0.1476, 0.9798, 0.6424], ["O", 0.6999, 0.4426, 0.5333], ["Ga", 0.7288, 0.8371, 0.0946], ["O", 0.5462, 0.9715, 0.6147], ["O", 0.7283, 0.3148, 0.3642], ["O", 0.7437, 0.6655, 0.101], ["Ga", 0.7461, 0.2466, 0.8319], ["O", 0.182, 0.5655, 0.1518], ["O", 0.1042, 0.1651, 0.417], ["Ga", 0.6346, 0.8439, 0.6569], ["Ga", 0.6267, 0.0453, 0.493], ["O", 0.1785, 0.861, 0.7603], ["O", 0.0868, 0.2902, 0.6434], ["O", 0.324, 0.1775, 0.0027], ["Ga", 0.8908, 0.049, 0.9556], ["O", 0.6163, 0.845, 0.8175], ["O", 0.633, 0.4565, 0.1756], ["O", 0.561, 0.788, 0.0746], ["O", 0.3274, 0.8103, 0.1942], ["O", 0.6554, 0.3467, 0.9188], ["Ga", 0.3018, 0.5934, 0.8721]]}, "run_times": ["r²SCAN and HSE06 on the channel's crystal in our DFT code (8 atoms): 26 s on 16 vCPUs (Intel Xeon).", "melt, quench and vibrations of the glass with PET-MAD, 6 runs (125 atoms): 3,439 to 6,053 s each on 4 vCPUs (AMD EPYC).", "r²SCAN relaxation of the glass in our DFT code, 6 runs (125 atoms): 181 to 2,548 s each on 16 vCPUs (AMD EPYC, Intel Xeon).", "levels of the glass in our DFT code, once with HSE06 and twice with dielectric-dependent PBE0, 6 runs (125 atoms): 420 to 865 s each on 16 vCPUs (AMD EPYC, Intel Xeon).", "melt and quench of the insulator on the channel with PET-MAD, 10 runs (241 atoms): 1,138 to 1,603 s each on 16 vCPUs (AMD EPYC).", "r²SCAN relaxation of the stack in our DFT code, 10 runs (241 atoms): 120 to 418 s each on 16 vCPUs (AMD EPYC, Intel Xeon)."]}